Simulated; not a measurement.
{"formula": "TlCaVBr6", "space_group": "C2/c", "property": "magnetic ground state among collinear orders", "method": {"name": "r²SCAN+U+rVV10 (U = 1 eV on V)", "program": "dft", "known_error": "On oxides and halides with a U in our tests, it told rightly whether a magnet has a net moment or is an antiferromagnet in 158 of 184, missed measured ordered moments by 0.3 μB on average, and gave an order to 10 of 11 that really have none. Its competing phases and elements may have used any of our builds. Put on one zero, their energies agreed within 0.13 meV per atom in nine of ten, but about one magnetic run in fifty ended in another state."}, "notes": ["The moments are spins alone, and a site's is that within a sphere whose radius is about 0.4 of its atom's shortest bond.", "The values with spin–orbit coupling rest on a further run, with no atom moved and the spins started along c. All the others leave it out.", "The crystal's structure is within 0.1 Å of space group P-31c.", "In our tests on five chlorides and bromides, the gap in r²SCAN with a U was up to 1.5 eV too narrow.", "With a U, an order of the d orbitals can distort a crystal far more than it really does."], "caution": "Some of these results are doubtful; see the notes after them.", "values": {"magnetic_order": "ferromagnetic", "kind_of_order_is_decided_in_this_method": false, "net_moment_μB_per_formula_unit": 2.0, "magnetisation_T": 0.079, "site_moments_μB": {"V": 1.86}, "with_spin_orbit": {"sizes_of_spin_moments_μB": {"V": 1.86}, "net_spin_moment_μB_per_formula_unit": 2.0}, "without_it_on_the_same_k_points": {"sizes_of_spin_moments_μB": {"V": 1.86}, "net_spin_moment_μB_per_formula_unit": 2.0}, "list_of_orders": [{"order": "spins opposed in none of the V–V pairs at 7.09 Å, all at 7.13 Å and none at 7.87 Å", "energy_meV_per_magnetic_atom": -0.3}, {"order": "spins opposed in all of the V–V pairs at 7.09 Å, half at 7.13 Å and half at 7.87 Å", "energy_meV_per_magnetic_atom": -0.1}, {"order": "spins opposed in none of the V–V pairs at 7.09 Å, all at 7.13 Å and half at 7.87 Å", "energy_meV_per_magnetic_atom": 0.0}, {"order": "parallel spins", "energy_meV_per_magnetic_atom": 0}]}, "structure": {"cell": {"a": 7.089, "b": 12.369, "c": 13.505, "beta": 90.35}, "sites": [["Tl", "4a", 0, 0, 0], ["Ca", "4e", 0, 0.3352, 0.25], ["V", "4e", 0, 0.6682, 0.25], ["Br", "8f", 0.1244, 0.4824, 0.8639], ["Br", "8f", 0.1611, 0.1935, 0.8628], ["Br", "8f", 0.2086, 0.1775, 0.3618]], "relaxed_in": "r²SCAN+U+rVV10 (U = 1 eV on V)", "starting_structure": "a calculated one from the Alexandria database"}, "ground_state": {"method": "r²SCAN+U+rVV10", "program": "dft", "energy_above_hull_meV_per_atom": 48}, "notes_on_the_results": {"notes": ["By their coarse meshes of k-points, the list's energies can be several meV off.", "The crystal's relaxation began in space group P-31c with 18 atoms in the primitive cell, and didn't keep that symmetry.", "The magnetic order is undecided, since the lowest states are too close to rank with confidence. One of them has opposed spins and no net moment, and the values are for another. The spins lie 7.1 Å or more apart and hardly couple, so they would be paramagnetic at all but the lowest temperatures.", "No state is clearly lower than this one, of those found from ten collinear starts. The list's distances and energies, per V, are from rougher runs with fewer k-points, on the structure relaxed from parallel spins. With the full k-points, and relaxed only where that promised a gain, the best other state lies 0.2 meV per V lower. That is so slight that parallel spins are shown by convention. The gap depends on the order: in r²SCAN+U+rVV10 and on the same k-points, another state, with opposed spins and no net moment, has a gap that is 0.07 eV wider. The list leaves out further states, from +0.1 up.", "The electrons with a U may settle in several states, and this is the lowest that a search found in this cell. The orbitals with a U have less symmetry than the starting structure, and the atoms were free to follow. A run that starts from free atoms' orbitals, with high parallel spins, ends instead in a metal. That lies 40 meV per atom above the lowest state that a search of the orbitals finds, with both on a starting guess that a learned potential had relaxed and DFT hadn't."]}}